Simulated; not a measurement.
{"formula": "Pd7Cu", "space_group": "Fm-3m", "property": "plasma frequency and Fermi velocity", "method": {"name": "r²SCAN", "program": "The DFT code and BoltzTraP2 26.3.1", "known_error": "In our tests on 28 metals, its plasma frequencies missed the measured ones by 13% in the median and were mostly too high, most of all in the magnets Fe and FeSn, at 1.7 and 2.6 times the measured."}, "notes": ["BoltzTraP2 interpolated the bands from 2600 irreducible k-points. The sums over the Fermi surface are at 300 K, without spin–orbit coupling. The plasma frequency is Drude's, unscreened. All electrons are taken to have one mean free path λ, which isn't calculated. Correlations that make electrons heavier are left out.", "These are the figures of the magnetic order that is given, and can change much with that order."], "caution": "The crystal's structure or ground state is in some doubt; see the notes after the results.", "structure": {"cell": {"a": 7.752}, "sites": [["Pd", "4a", 0, 0, 0], ["Pd", "24d", 0, 0.25, 0.25], ["Cu", "4b", 0.5, 0.5, 0.5]], "relaxed_in": "r²SCAN", "starting_structure": "a calculated one from the Alexandria database"}, "values": {"plasma_frequency_eV": 6.33, "rms_fermi_velocity_1e5_m_per_s": 4.33, "resistivity_times_mean_free_path_1e-16_ohm_m2": 6.57, "spin_polarisation_of_current_percent": -5}, "ground_state": {"method": "r²SCAN", "program": "dft", "energy_above_hull_meV_per_atom": 0, "magnetic_order": "ferromagnetic", "kind_of_order_is_decided_in_this_method": false}, "notes_on_the_results": {"notes": ["The mean plasma frequency is 4.36 eV for the majority spin and 4.60 eV for the minority spin, which add in squares. In these sums the two spins have 0.38 and 0.81 states per eV and atom, with root-mean-square velocities of 5.25 and 3.82 × 10⁵ m/s. With one relaxation time, the current's spin polarisation is 5%, in favour of the minority spin.", "The remaining notes are on the crystal's structure and ground state.", "The magnetic order is undecided, since the lowest states are too close to rank with confidence. DFT often gives a metal weak moments that the real one lacks, so this one's may not be real."]}, "run_times": {"this_property": ["r²SCAN single point with band energies, 2 runs (8 atoms, 9×9×9 k-mesh, spin-polarised): 20 s (bands at 35 k-points) and 21 s (bands at 72 k-points) on 4 vCPUs (AMD EPYC).", "r²SCAN single point with band energies, 16 runs (8 atoms, 9×9×9 k-mesh, spin-polarised): from 13 s (bands at 165 k-points) to 21 s (bands at 320 k-points) on 16 vCPUs (AMD EPYC), summing to 4.5 min.", "BoltzTraP2, band interpolation and Boltzmann transport, 6 runs (8 atoms, 35 bands): from 31 s (35 irreducible k-points) to 3.2 min (2,600 irreducible k-points) on 4 vCPUs (AMD EPYC), summing to 7.9 min.", "Together these used 1.8 vCPU-hours."]}}